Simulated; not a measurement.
{"formula": "MnZrTaO6", "space_group": "P4_2nm", "property": "piezoelectric response", "method": {"name": "r²SCAN+U (U = 1.7 eV on Mn), from the Berry phases and stresses of strained cells, the Born charges and the vibrations at Γ, at 0 K", "program": "dft", "known_error": "In our tests of r²SCAN on three crystals like wurtzite, d₃₃ was 2 to 20% from the measured one, and a soft crystal's coefficients, or those whose electrons' and atoms' parts largely cancel, can be much further off; none of those tests was on a magnet."}, "notes": ["The values leave out spin–orbit coupling.", "The remaining notes are on the crystal's structure and ground state.", "In our tests on oxides, the gap in r²SCAN with a U missed measured ones by 0.5 eV on average, and was about as often too wide as too narrow.", "r²SCAN+U can choose the wrong magnetic order, or give one to a crystal that really has none."], "values": {"largest_longitudinal_e_C_per_m2": null, "largest_longitudinal_d_pC_per_N": null, "largest_shear_d_pC_per_N": null, "size_of_hydrostatic_d_pC_per_N": null, "largest_longitudinal_g_mV_m_per_N": null, "largest_thickness_coupling_k2_percent": null, "largest_shear_thickness_coupling_k2_percent": null, "largest_clamped_film_e31f_C_per_m2": null, "largest_harvesting_figure_GPa": null, "e_C_per_m2": null, "d_pC_per_N": null}, "structure": {"cell": {"a": 4.794, "c": 9.219}, "sites": [["Mn", "2a", 0, 0, 0], ["Zr", "2a", 0, 0, 0.3329], ["Ta", "2a", 0, 0, 0.6657], ["O", "4c", 0.1867, 0.1867, 0.8375], ["O", "4c", 0.19, 0.19, 0.5112], ["O", "4c", 0.1999, 0.1999, 0.1616]], "relaxed_in": "r²SCAN+U (U = 1.7 eV on Mn)", "starting_structure": "a calculated one from the Alexandria database"}, "ground_state": {"method": "r²SCAN+U", "program": "dft", "energy_above_hull_meV_per_atom": 46, "magnetic_order": "antiferromagnetic"}, "notes_on_the_results": {"notes": ["No reliable coefficients were found. A vibration at Γ is imaginary, at 100i cm⁻¹, so in r²SCAN+U the crystal would distort, unless zero-point motion or heat holds it. The response to a strain is given only at a minimum. That vibration's kinetic energy is 86% O. Moving the atoms along the vibration at 100i cm⁻¹ would lower the space group to Cm or Pc, or further, depending on how its components are combined."]}, "run_times": {"this_property": ["r²SCAN+U finite-difference Γ-point phonons with their ground state (36 atoms, 60 k-points, spin-polarised): 2.1 h on 16 vCPUs (Intel Xeon).", "r²SCAN+U single point with Berry-phase polarisation, 55 runs (36 atoms, 128 k-points, spin-polarised): 70 s to 5.6 min each on 16 vCPUs, summing to 2.9 h.", "HSE06 single point (36 atoms, 24 k-points, spin-polarised): 17 min on 16 vCPUs (Intel Xeon).", "HSE06 DFPT permittivity and Born charges with their ground state (36 atoms, 24 k-points, further k-points of its own for the field's response, spin-polarised): 29 min on 32 vCPUs (Intel Xeon).", "Together these used 100 vCPU-hours."]}}